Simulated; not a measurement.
{"material": "amorphous Ti₀.₆Zn₀.₄O₁.₃₇N₀.₁₅ on GaN", "family": "amorphous insulators on GaN and silicon carbide", "design": {"channel": "GaN", "host": "Ti", "guest": "Zn", "share": 0.4, "nitrogen": 0.1}, "what": "one periodic stack of amorphous Ti₀.₆Zn₀.₄O₁.₃₇N₀.₁₅ and GaN(0001), with two interfaces", "formula": "Ga120Ti29Zn19H18N128O74", "method": "Quenched from the melt with the learned potential PET-MAD, and partly relaxed in r²SCAN with the channel's inner planes held. The barriers use this stack's line-up, HSE06 edges for the channel, and dielectric-dependent PBE0 edges for the vibrating glass. The channel is two mirrored halves, whose backs are capped with hydrogen and face each other across a gap.", "check_against_measurements": {"summary": "Barriers for holes were compared with 18 photoemission values from three groups, mostly of simple oxides on GaN. A change of insulator within one group's values was 0.63 eV off, against 1.03 eV for predicting no change, but among the metal oxides alone it was hardly better than predicting no change. Barriers for electrons failed the same check (1.6 eV off, no better than no change), and oxynitrides, the interface's own dipole and the other properties are unchecked.", "properties": {"barrier for holes": {"bar": "missed, with an error in a change of 0.63 eV, where 0.5 was allowed and predicting no change gives 1.03", "least_change_taken_as_resolved": "0.65 eV"}}, "failed": {"barrier for electrons": "an error in a change of 1.63 eV, against a bar of 0.50 and 1.60 for predicting no change"}}, "known_limit": "Against 12 measured cases on GaN and SiC, ten of this method's conduction edges were within about 0.8 eV, as often high as low. MgO's was about 3 eV too low, and that of an oxide of Al and Ti 1.5 eV too high. So a change in the barrier for electrons between insulators was no better than predicting none.", "caveats": ["By our own rule, a cell is partly crystallised if its cations' strongest Bragg peak is over half a perfect crystal's. Glassy ones have 0.15 to 0.4 of it, and some lie between.", "The hybrid's gaps of these glasses can miss those of real films by about 2 eV either way. Silica's is 9.9 eV against a measured 8.9 (Afanas'ev and Stesmans, 2000), and MgO's barriers on GaN are 2.3 eV for holes and 0.1 for electrons, against a measured 1.2 and 2.8 (Supardan and colleagues, 2019)."], "against_photoemission": "This very pair wasn't compared. In the check's TiO₂ on GaN, the insulator's conduction edge over the channel's valence edge is 0.53 eV above one group's measured value, and the barrier for holes is 0.34 eV above one group's measured value. Nitrogen moves the valence edge, and this design may miss by another amount.", "quench_ps": 14.1, "partly_crystallised": false, "strongest_bragg_peak_of_the_cations": 0.245, "barriers_ev": {"electrons": 0.548, "holes": 0.588}, "r2scan_gap_at_one_k_point_ev": 2.401, "largest_force_left_ev_angstrom": 0.248, "structure_from_learned_potential": {"lattice_angstrom": [[9.567, 5.524, 0.0], [-9.567, 5.524, 0.0], [0.0, 0.0, 46.176]], "sites_fractional": [["Ga", 0.0009, 0.5022, 0.606], ["Ga", 0.1651, 0.8328, 0.6078], ["Ga", 0.9975, 0.9986, 0.6053], ["Ga", 0.1672, 0.339, 0.6073], ["Ga", 0.3356, 0.6702, 0.6086], ["Ga", 0.3301, 0.1655, 0.6071], ["Ga", 0.5002, 0.5006, 0.6098], ["Ga", 0.6642, 0.8297, 0.6104], ["Ga", 0.5006, 0.0039, 0.6076], ["Ga", 0.6665, 0.3348, 0.607], ["Ga", 0.8322, 0.6646, 0.6068], ["Ga", 0.8349, 0.1685, 0.6071], ["N", 0.1699, 0.6692, 0.5934], ["N", 0.3316, 0.0006, 0.5934], ["N", 0.1643, 0.1699, 0.5937], ["N", 0.3374, 0.5045, 0.5943], ["N", 0.5025, 0.8354, 0.595], ["N", 0.497, 0.3336, 0.5944], ["N", 0.6648, 0.6655, 0.5946], ["N", 0.8281, 0.9968, 0.5946], ["N", 0.6687, 0.1691, 0.5938], ["N", 0.8332, 0.499, 0.5929], ["N", 0.998, 0.831, 0.5928], ["N", 0.0005, 0.3352, 0.5932], ["Ga", 0.1678, 0.6675, 0.5514], ["Ga", 0.333, 0.9999, 0.5514], ["Ga", 0.1667, 0.1675, 0.5513], ["Ga", 0.3346, 0.5011, 0.5518], ["Ga", 0.5006, 0.8334, 0.5522], ["Ga", 0.4994, 0.3338, 0.5517], ["Ga", 0.666, 0.6665, 0.552], ["Ga", 0.8316, 0.9988, 0.5517], ["Ga", 0.6668, 0.1669, 0.5515], ["Ga", 0.8333, 0.4998, 0.551], ["Ga", 0.0, 0.8325, 0.551], ["Ga", 0.0003, 0.3336, 0.5511], ["N", 0.0, 0.5, 0.5375], ["N", 0.1667, 0.8333, 0.5375], ["N", 0.0, 0.0, 0.5375], ["N", 0.1667, 0.3333, 0.5375], ["N", 0.3333, 0.6667, 0.5375], ["N", 0.3333, 0.1667, 0.5375], ["N", 0.5, 0.5, 0.5375], ["N", 0.6667, 0.8333, 0.5375], ["N", 0.5, 0.0, 0.5375], ["N", 0.6667, 0.3333, 0.5375], ["N", 0.8333, 0.6667, 0.5375], ["N", 0.8333, 0.1667, 0.5375], ["Ga", 0.0, 0.5, 0.4951], ["Ga", 0.1667, 0.8333, 0.4951], ["Ga", 0.0, 0.0, 0.4951], ["Ga", 0.1667, 0.3333, 0.4951], ["Ga", 0.3333, 0.6667, 0.4951], ["Ga", 0.3333, 0.1667, 0.4951], ["Ga", 0.5, 0.5, 0.4951], ["Ga", 0.6667, 0.8333, 0.4951], ["Ga", 0.5, 0.0, 0.4951], ["Ga", 0.6667, 0.3333, 0.4951], ["Ga", 0.8333, 0.6667, 0.4951], ["Ga", 0.8333, 0.1667, 0.4951], ["N", 0.1667, 0.6667, 0.4813], ["N", 0.3333, 1.0, 0.4813], ["N", 0.1667, 0.1667, 0.4813], ["N", 0.3333, 0.5, 0.4813], ["N", 0.5, 0.8333, 0.4813], ["N", 0.5, 0.3333, 0.4813], ["N", 0.6667, 0.6667, 0.4813], ["N", 0.8333, 1.0, 0.4813], ["N", 0.6667, 0.1667, 0.4813], ["N", 0.8333, 0.5, 0.4813], ["N", 0.0, 0.8333, 0.4813], ["N", 1.0, 0.3333, 0.4813], ["Ga", 0.1667, 0.6667, 0.4389], ["Ga", 0.3333, 1.0, 0.4389], ["Ga", 0.1667, 0.1667, 0.4389], ["Ga", 0.3333, 0.5, 0.4389], ["Ga", 0.5, 0.8333, 0.4389], ["Ga", 0.5, 0.3333, 0.4389], ["Ga", 0.6667, 0.6667, 0.4389], ["Ga", 0.8333, 1.0, 0.4389], ["Ga", 0.6667, 0.1667, 0.4389], ["Ga", 0.8333, 0.5, 0.4389], ["Ga", 0.0, 0.8333, 0.4389], ["Ga", 1.0, 0.3333, 0.4389], ["N", 0.0, 0.5, 0.425], ["N", 0.1667, 0.8333, 0.425], ["N", 0.0, 0.0, 0.425], ["N", 0.1667, 0.3333, 0.425], ["N", 0.3333, 0.6667, 0.425], ["N", 0.3333, 0.1667, 0.425], ["N", 0.5, 0.5, 0.425], ["N", 0.6667, 0.8333, 0.425], ["N", 0.5, 0.0, 0.425], ["N", 0.6667, 0.3333, 0.425], ["N", 0.8333, 0.6667, 0.425], ["N", 0.8333, 0.1667, 0.425], ["Ga", 0.0, 0.5, 0.3826], ["Ga", 0.1667, 0.8333, 0.3826], ["Ga", 0.0, 0.0, 0.3826], ["Ga", 0.1667, 0.3333, 0.3826], ["Ga", 0.3333, 0.6667, 0.3826], ["Ga", 0.3333, 0.1667, 0.3826], ["Ga", 0.5, 0.5, 0.3826], ["Ga", 0.6667, 0.8333, 0.3826], ["Ga", 0.5, 0.0, 0.3826], ["Ga", 0.6667, 0.3333, 0.3826], ["Ga", 0.8333, 0.6667, 0.3826], ["Ga", 0.8333, 0.1667, 0.3826], ["N", 0.1667, 0.6667, 0.3688], ["N", 0.3333, 1.0, 0.3688], ["N", 0.1667, 0.1667, 0.3688], ["N", 0.3333, 0.5, 0.3688], ["N", 0.5, 0.8333, 0.3688], ["N", 0.5, 0.3333, 0.3688], ["N", 0.6667, 0.6667, 0.3688], ["N", 0.8333, 1.0, 0.3688], ["N", 0.6667, 0.1667, 0.3688], ["N", 0.8333, 0.5, 0.3688], ["N", 0.0, 0.8333, 0.3688], ["N", 1.0, 0.3333, 0.3688], ["H", 0.3333, 1.0, 0.3467], ["H", 0.1667, 0.1667, 0.3467], ["H", 0.3333, 0.5, 0.3467], ["H", 0.5, 0.8333, 0.3467], ["H", 0.6667, 0.6667, 0.3467], ["H", 0.6667, 0.1667, 0.3467], ["H", 0.8333, 0.5, 0.3467], ["H", 0.0, 0.8333, 0.3467], ["H", 1.0, 0.3333, 0.3467], ["Ga", 0.9981, 0.5002, 0.0012], ["Ga", 0.165, 0.8278, 0.9993], ["Ga", 0.9974, 0.9985, 0.9972], ["Ga", 0.1605, 0.3302, 0.9994], ["Ga", 0.3367, 0.666, 0.998], ["Ga", 0.3307, 0.1648, 0.0028], ["Ga", 0.4963, 0.4919, 0.9976], ["Ga", 0.6626, 0.8335, 0.9994], ["Ga", 0.4981, 0.9996, 0.0014], ["Ga", 0.663, 0.3295, 0.0021], ["Ga", 0.8326, 0.6702, 0.0019], ["Ga", 0.8315, 0.1683, 0.9996], ["N", 0.1693, 0.664, 0.0134], ["N", 0.3303, 0.9963, 0.0142], ["N", 0.161, 0.1645, 0.0135], ["N", 0.3323, 0.4967, 0.012], ["N", 0.4977, 0.832, 0.0138], ["N", 0.4974, 0.332, 0.015], ["N", 0.6591, 0.6633, 0.0132], ["N", 0.8317, 0.0004, 0.0127], ["N", 0.6655, 0.1648, 0.015], ["N", 0.831, 0.5008, 0.0139], ["N", 0.0013, 0.8344, 0.0139], ["N", 0.9967, 0.3324, 0.0143], ["Ga", 0.1678, 0.6668, 0.0558], ["Ga", 0.3328, 0.999, 0.0564], ["Ga", 0.1648, 0.1661, 0.0559], ["Ga", 0.3336, 0.4997, 0.0551], ["Ga", 0.4997, 0.8327, 0.0561], ["Ga", 0.4998, 0.3341, 0.0567], ["Ga", 0.6647, 0.6659, 0.0558], ["Ga", 0.8336, 0.0001, 0.0554], ["Ga", 0.667, 0.1663, 0.0567], ["Ga", 0.8333, 0.5003, 0.0564], ["Ga", 0.0009, 0.8344, 0.056], ["Ga", 0.9996, 0.3329, 0.0563], ["N", 0.0, 0.5, 0.0701], ["N", 0.1667, 0.8333, 0.0701], ["N", 0.0, 0.0, 0.0701], ["N", 0.1667, 0.3333, 0.0701], ["N", 0.3333, 0.6667, 0.0701], ["N", 0.3333, 0.1667, 0.0701], ["N", 0.5, 0.5, 0.0701], ["N", 0.6667, 0.8333, 0.0701], ["N", 0.5, 0.0, 0.0701], ["N", 0.6667, 0.3333, 0.0701], ["N", 0.8333, 0.6667, 0.0701], ["N", 0.8333, 0.1667, 0.0701], ["Ga", 0.0, 0.5, 0.1125], ["Ga", 0.1667, 0.8333, 0.1125], ["Ga", 0.0, 0.0, 0.1125], ["Ga", 0.1667, 0.3333, 0.1125], ["Ga", 0.3333, 0.6667, 0.1125], ["Ga", 0.3333, 0.1667, 0.1125], ["Ga", 0.5, 0.5, 0.1125], ["Ga", 0.6667, 0.8333, 0.1125], ["Ga", 0.5, 0.0, 0.1125], ["Ga", 0.6667, 0.3333, 0.1125], ["Ga", 0.8333, 0.6667, 0.1125], ["Ga", 0.8333, 0.1667, 0.1125], ["N", 0.1667, 0.6667, 0.1264], ["N", 0.3333, 1.0, 0.1264], ["N", 0.1667, 0.1667, 0.1264], ["N", 0.3333, 0.5, 0.1264], ["N", 0.5, 0.8333, 0.1264], ["N", 0.5, 0.3333, 0.1264], ["N", 0.6667, 0.6667, 0.1264], ["N", 0.8333, 1.0, 0.1264], ["N", 0.6667, 0.1667, 0.1264], ["N", 0.8333, 0.5, 0.1264], ["N", 0.0, 0.8333, 0.1264], ["N", 1.0, 0.3333, 0.1264], ["Ga", 0.1667, 0.6667, 0.1687], ["Ga", 0.3333, 1.0, 0.1687], ["Ga", 0.1667, 0.1667, 0.1687], ["Ga", 0.3333, 0.5, 0.1687], ["Ga", 0.5, 0.8333, 0.1687], ["Ga", 0.5, 0.3333, 0.1687], ["Ga", 0.6667, 0.6667, 0.1687], ["Ga", 0.8333, 1.0, 0.1687], ["Ga", 0.6667, 0.1667, 0.1687], ["Ga", 0.8333, 0.5, 0.1687], ["Ga", 0.0, 0.8333, 0.1687], ["Ga", 1.0, 0.3333, 0.1687], ["N", 0.0, 0.5, 0.1826], ["N", 0.1667, 0.8333, 0.1826], ["N", 0.0, 0.0, 0.1826], ["N", 0.1667, 0.3333, 0.1826], ["N", 0.3333, 0.6667, 0.1826], ["N", 0.3333, 0.1667, 0.1826], ["N", 0.5, 0.5, 0.1826], ["N", 0.6667, 0.8333, 0.1826], ["N", 0.5, 0.0, 0.1826], ["N", 0.6667, 0.3333, 0.1826], ["N", 0.8333, 0.6667, 0.1826], ["N", 0.8333, 0.1667, 0.1826], ["Ga", 0.0, 0.5, 0.225], ["Ga", 0.1667, 0.8333, 0.225], ["Ga", 0.0, 0.0, 0.225], ["Ga", 0.1667, 0.3333, 0.225], ["Ga", 0.3333, 0.6667, 0.225], ["Ga", 0.3333, 0.1667, 0.225], ["Ga", 0.5, 0.5, 0.225], ["Ga", 0.6667, 0.8333, 0.225], ["Ga", 0.5, 0.0, 0.225], ["Ga", 0.6667, 0.3333, 0.225], ["Ga", 0.8333, 0.6667, 0.225], ["Ga", 0.8333, 0.1667, 0.225], ["N", 0.1667, 0.6667, 0.2388], ["N", 0.3333, 1.0, 0.2388], ["N", 0.1667, 0.1667, 0.2388], ["N", 0.3333, 0.5, 0.2388], ["N", 0.5, 0.8333, 0.2388], ["N", 0.5, 0.3333, 0.2388], ["N", 0.6667, 0.6667, 0.2388], ["N", 0.8333, 1.0, 0.2388], ["N", 0.6667, 0.1667, 0.2388], ["N", 0.8333, 0.5, 0.2388], ["N", 0.0, 0.8333, 0.2388], ["N", 1.0, 0.3333, 0.2388], ["H", 0.3333, 1.0, 0.2609], ["H", 0.1667, 0.1667, 0.2609], ["H", 0.3333, 0.5, 0.2609], ["H", 0.5, 0.8333, 0.2609], ["H", 0.6667, 0.6667, 0.2609], ["H", 0.6667, 0.1667, 0.2609], ["H", 0.8333, 0.5, 0.2609], ["H", 0.0, 0.8333, 0.2609], ["H", 1.0, 0.3333, 0.2609], ["O", 0.8249, 0.5085, 0.6917], ["Ti", 0.6044, 0.9889, 0.8408], ["Ti", 0.4071, 0.4026, 0.7907], ["O", 0.0678, 0.2472, 0.7415], ["O", 0.8094, 0.6796, 0.9621], ["O", 0.0416, 0.3714, 0.6944], ["O", 0.6536, 0.3401, 0.6467], ["O", 0.6729, 0.9625, 0.8021], ["O", 0.4945, 0.01, 0.6466], ["O", 0.2318, 0.4463, 0.8098], ["O", 0.2614, 0.2929, 0.7063], ["O", 0.5246, 0.009, 0.9613], ["O", 0.7891, 0.5309, 0.9111], ["O", 0.1604, 0.5036, 0.9173], ["N", 0.094, 0.8089, 0.8781], ["O", 0.3213, 0.555, 0.6973], ["N", 0.8362, 0.5139, 0.86], ["O", 0.4899, 0.3166, 0.8147], ["Ti", 0.5132, 0.8448, 0.9297], ["O", 0.4999, 0.4963, 0.6513], ["Ti", 0.4248, 0.2513, 0.9324], ["O", 0.3479, 0.4551, 0.7562], ["O", 0.3124, 0.0328, 0.8025], ["O", 0.2978, 0.1558, 0.6476], ["Zn", 0.9503, 0.5134, 0.8289], ["O", 0.2235, 0.223, 0.8015], ["Ti", 0.8936, 0.1978, 0.6836], ["Zn", 0.3169, 0.9956, 0.7319], ["Ti", 0.5694, 0.7526, 0.8022], ["O", 0.9423, 0.066, 0.6951], ["O", 0.9981, 0.9812, 0.6452], ["O", 0.1752, 0.0179, 0.7023], ["Zn", 0.84, 0.8674, 0.671], ["Ti", 0.5898, 0.9913, 0.7183], ["Ti", 0.6593, 0.4678, 0.674], ["O", 0.7101, 0.1436, 0.6959], ["Zn", 0.8419, 0.7406, 0.8043], ["Ti", 0.1773, 0.0573, 0.7849], ["O", 0.7801, 0.2979, 0.7698], ["O", 0.5816, 0.7968, 0.8442], ["O", 0.0835, 0.2096, 0.8595], ["Ti", 0.6469, 0.7221, 0.8741], ["O", 0.1664, 0.8175, 0.9596], ["N", 0.9933, 0.9709, 0.7514], ["O", 0.7491, 0.084, 0.8608], ["Ti", 0.2228, 0.5883, 0.7903], ["O", 0.8231, 0.635, 0.6464], ["O", 0.0222, 0.5253, 0.6461], ["Ti", 0.0788, 0.2737, 0.822], ["O", 0.4872, 0.4548, 0.9564], ["O", 0.8649, 0.1816, 0.6465], ["O", 0.6408, 0.0147, 0.9154], ["O", 0.5399, 0.734, 0.9043], ["Ti", 0.9835, 0.809, 0.7332], ["O", 0.5562, 0.4294, 0.7602], ["Ti", 0.9705, 0.6451, 0.671], ["O", 0.9749, 0.3506, 0.8344], ["O", 0.4104, 0.7301, 0.7868], ["Ti", 0.8194, 0.8322, 0.9425], ["O", 0.3206, 0.1555, 0.963], ["Zn", 0.2355, 0.2111, 0.8796], ["Zn", 0.4299, 0.3091, 0.7292], ["Ti", 0.0142, 0.3802, 0.9386], ["O", 0.6415, 0.3139, 0.9624], ["O", 0.0263, 0.9126, 0.8074], ["O", 0.8299, 0.2053, 0.9594], ["Zn", 0.7436, 0.4521, 0.7688], ["Zn", 0.3212, 0.4759, 0.9369], ["O", 0.1881, 0.3823, 0.6469], ["Ti", 0.2215, 0.4267, 0.7288], ["O", 0.5117, 0.0483, 0.7518], ["O", 0.5766, 0.5411, 0.8672], ["O", 0.6606, 0.7981, 0.6516], ["O", 0.8514, 0.6436, 0.7482], ["Ti", 0.6438, 0.4628, 0.8385], ["O", 0.5613, 0.8224, 0.7038], ["Ti", 0.5188, 0.6746, 0.6804], ["Zn", 0.5533, 0.1644, 0.6723], ["Zn", 0.9603, 0.314, 0.7639], ["O", 0.5976, 0.2991, 0.8589], ["O", 0.279, 0.1386, 0.7501], ["O", 0.1139, 0.6346, 0.8088], ["Zn", 0.1526, 0.9739, 0.9449], ["O", 0.5326, 0.3119, 0.695], ["O", 0.1472, 0.8194, 0.7441], ["Ti", 0.2911, 0.9348, 0.8869], ["O", 0.4377, 0.9828, 0.8576], ["Ti", 0.6604, 0.1547, 0.9402], ["O", 0.805, 0.7813, 0.9031], ["O", 0.9459, 0.7907, 0.6927], ["Ti", 0.1668, 0.5181, 0.6689], ["N", 0.7161, 0.7749, 0.777], ["O", 0.866, 0.3131, 0.9049], ["O", 0.5197, 0.559, 0.8103], ["Ti", 0.8948, 0.6882, 0.8803], ["O", 0.1275, 0.6519, 0.692], ["N", 0.7384, 0.035, 0.7484], ["Zn", 0.1227, 0.6424, 0.7329], ["O", 0.0004, 0.5047, 0.9608], ["O", 0.2901, 0.0625, 0.9128], ["Ti", 0.834, 0.9816, 0.7723], ["Ti", 0.0949, 0.1166, 0.7223], ["O", 0.3399, 0.3279, 0.9108], ["O", 0.9493, 0.1567, 0.7941], ["Ti", 0.435, 0.1345, 0.8318], ["Zn", 0.0996, 0.9096, 0.8435], ["O", 0.1395, 0.3404, 0.9596], ["Zn", 0.6589, 0.6317, 0.7446], ["O", 0.8164, 0.7459, 0.8502], ["N", 0.9843, 0.974, 0.956], ["O", 0.4189, 0.9661, 0.7015], ["Zn", 0.9234, 0.242, 0.8713], ["O", 0.3641, 0.6765, 0.9574], ["O", 0.3401, 0.6791, 0.6498], ["O", 0.7775, 0.538, 0.8072], ["O", 0.6139, 0.6066, 0.7014], ["O", 0.5867, 0.12, 0.8148], ["Ti", 0.6549, 0.1071, 0.7767], ["Ti", 0.1505, 0.9874, 0.6634], ["Zn", 0.2014, 0.6863, 0.9382], ["Zn", 0.3221, 0.3311, 0.666], ["N", 0.1272, 0.5036, 0.7546], ["O", 0.5779, 0.2398, 0.9138], ["O", 0.6664, 0.842, 0.9583], ["O", 0.2792, 0.0899, 0.8569], ["Zn", 0.6865, 0.4976, 0.9468], ["Ti", 0.7451, 0.376, 0.8895], ["O", 0.3494, 0.8374, 0.9111], ["Zn", 0.3333, 0.8519, 0.6656], ["N", 0.1563, 0.8343, 0.6491]]}, "structure_after_r2scan": {"lattice_angstrom": [[9.567, 5.524, 0.0], [-9.567, 5.524, 0.0], [0.0, 0.0, 46.176]], "sites_fractional": [["Ga", 0.0033, 0.5018, 0.6065], ["Ga", 0.167, 0.8329, 0.6084], ["Ga", 0.9971, 0.9963, 0.6062], ["Ga", 0.1688, 0.338, 0.6078], ["Ga", 0.3365, 0.6699, 0.609], ["Ga", 0.3286, 0.1625, 0.6081], ["Ga", 0.5018, 0.4989, 0.6103], ["Ga", 0.6634, 0.8279, 0.6098], ["Ga", 0.5029, 0.0041, 0.6077], ["Ga", 0.6675, 0.3328, 0.607], ["Ga", 0.8339, 0.6628, 0.6067], ["Ga", 0.8377, 0.168, 0.6077], ["N", 0.171, 0.6689, 0.5936], ["N", 0.3332, 0.0004, 0.5936], ["N", 0.1637, 0.168, 0.5941], ["N", 0.3389, 0.5039, 0.5946], ["N", 0.5025, 0.8347, 0.5948], ["N", 0.497, 0.331, 0.5948], ["N", 0.6661, 0.6638, 0.5946], ["N", 0.8287, 0.9957, 0.5947], ["N", 0.6716, 0.1686, 0.5939], ["N", 0.8351, 0.4978, 0.5932], ["N", 0.9997, 0.8302, 0.593], ["N", 0.0029, 0.3354, 0.5934], ["Ga", 0.168, 0.6677, 0.5516], ["Ga", 0.3331, 1.0, 0.5516], ["Ga", 0.1665, 0.1673, 0.5516], ["Ga", 0.3348, 0.5011, 0.5521], ["Ga", 0.5004, 0.8333, 0.5521], ["Ga", 0.4991, 0.3333, 0.552], ["Ga", 0.6661, 0.6662, 0.552], ["Ga", 0.8319, 0.9988, 0.5519], ["Ga", 0.6674, 0.1669, 0.5516], ["Ga", 0.8337, 0.4998, 0.5511], ["Ga", 0.0003, 0.8325, 0.5512], ["Ga", 0.0006, 0.3337, 0.5513], ["N", 0.0, 0.5, 0.5375], ["N", 0.1667, 0.8333, 0.5375], ["N", 0.0, 0.0, 0.5375], ["N", 0.1667, 0.3333, 0.5375], ["N", 0.3333, 0.6667, 0.5375], ["N", 0.3333, 0.1667, 0.5375], ["N", 0.5, 0.5, 0.5375], ["N", 0.6667, 0.8333, 0.5375], ["N", 0.5, 0.0, 0.5375], ["N", 0.6667, 0.3333, 0.5375], ["N", 0.8333, 0.6667, 0.5375], ["N", 0.8333, 0.1667, 0.5375], ["Ga", 0.0, 0.5, 0.4951], ["Ga", 0.1667, 0.8333, 0.4951], ["Ga", 0.0, 0.0, 0.4951], ["Ga", 0.1667, 0.3333, 0.4951], ["Ga", 0.3333, 0.6667, 0.4951], ["Ga", 0.3333, 0.1667, 0.4951], ["Ga", 0.5, 0.5, 0.4951], ["Ga", 0.6667, 0.8333, 0.4951], ["Ga", 0.5, 0.0, 0.4951], ["Ga", 0.6667, 0.3333, 0.4951], ["Ga", 0.8333, 0.6667, 0.4951], ["Ga", 0.8333, 0.1667, 0.4951], ["N", 0.1667, 0.6667, 0.4813], ["N", 0.3333, 1.0, 0.4813], ["N", 0.1667, 0.1667, 0.4813], ["N", 0.3333, 0.5, 0.4813], ["N", 0.5, 0.8333, 0.4813], ["N", 0.5, 0.3333, 0.4813], ["N", 0.6667, 0.6667, 0.4813], ["N", 0.8333, 1.0, 0.4813], ["N", 0.6667, 0.1667, 0.4813], ["N", 0.8333, 0.5, 0.4813], ["N", 0.0, 0.8333, 0.4813], ["N", 1.0, 0.3333, 0.4813], ["Ga", 0.1667, 0.6667, 0.4389], ["Ga", 0.3333, 1.0, 0.4389], ["Ga", 0.1667, 0.1667, 0.4389], ["Ga", 0.3333, 0.5, 0.4389], ["Ga", 0.5, 0.8333, 0.4389], ["Ga", 0.5, 0.3333, 0.4389], ["Ga", 0.6667, 0.6667, 0.4389], ["Ga", 0.8333, 1.0, 0.4389], ["Ga", 0.6667, 0.1667, 0.4389], ["Ga", 0.8333, 0.5, 0.4389], ["Ga", 0.0, 0.8333, 0.4389], ["Ga", 1.0, 0.3333, 0.4389], ["N", 0.0, 0.5, 0.425], ["N", 0.1667, 0.8333, 0.425], ["N", 0.0, 0.0, 0.425], ["N", 0.1667, 0.3333, 0.425], ["N", 0.3333, 0.6667, 0.425], ["N", 0.3333, 0.1667, 0.425], ["N", 0.5, 0.5, 0.425], ["N", 0.6667, 0.8333, 0.425], ["N", 0.5, 0.0, 0.425], ["N", 0.6667, 0.3333, 0.425], ["N", 0.8333, 0.6667, 0.425], ["N", 0.8333, 0.1667, 0.425], ["Ga", 0.0, 0.5, 0.3826], ["Ga", 0.1667, 0.8333, 0.3826], ["Ga", 0.0, 0.0, 0.3826], ["Ga", 0.1667, 0.3333, 0.3826], ["Ga", 0.3333, 0.6667, 0.3826], ["Ga", 0.3333, 0.1667, 0.3826], ["Ga", 0.5, 0.5, 0.3826], ["Ga", 0.6667, 0.8333, 0.3826], ["Ga", 0.5, 0.0, 0.3826], ["Ga", 0.6667, 0.3333, 0.3826], ["Ga", 0.8333, 0.6667, 0.3826], ["Ga", 0.8333, 0.1667, 0.3826], ["N", 0.1667, 0.6667, 0.3688], ["N", 0.3333, 1.0, 0.3688], ["N", 0.1667, 0.1667, 0.3688], ["N", 0.3333, 0.5, 0.3688], ["N", 0.5, 0.8333, 0.3688], ["N", 0.5, 0.3333, 0.3688], ["N", 0.6667, 0.6667, 0.3688], ["N", 0.8333, 1.0, 0.3688], ["N", 0.6667, 0.1667, 0.3688], ["N", 0.8333, 0.5, 0.3688], ["N", 0.0, 0.8333, 0.3688], ["N", 1.0, 0.3333, 0.3688], ["H", 0.3333, 1.0, 0.3467], ["H", 0.1667, 0.1667, 0.3467], ["H", 0.3333, 0.5, 0.3467], ["H", 0.5, 0.8333, 0.3467], ["H", 0.6667, 0.6667, 0.3467], ["H", 0.6667, 0.1667, 0.3467], ["H", 0.8333, 0.5, 0.3467], ["H", 0.0, 0.8333, 0.3467], ["H", 1.0, 0.3333, 0.3467], ["Ga", 0.0044, 0.5033, 0.9987], ["Ga", 0.1658, 0.8327, 0.0004], ["Ga", 0.9975, 0.9996, 0.9973], ["Ga", 0.1639, 0.3311, 0.0009], ["Ga", 0.3384, 0.6697, 0.9996], ["Ga", 0.3324, 0.167, 0.0025], ["Ga", 0.4961, 0.4996, 0.9985], ["Ga", 0.6651, 0.8337, 0.0003], ["Ga", 0.5026, 0.0018, 0.9993], ["Ga", 0.6585, 0.3312, 0.9989], ["Ga", 0.8332, 0.6702, 0.0006], ["Ga", 0.8338, 0.1706, 0.9996], ["N", 0.1695, 0.6671, 0.0135], ["N", 0.3356, 0.9994, 0.0139], ["N", 0.1623, 0.1637, 0.014], ["N", 0.3317, 0.5004, 0.0134], ["N", 0.5016, 0.8364, 0.014], ["N", 0.4977, 0.3359, 0.0147], ["N", 0.6634, 0.666, 0.0139], ["N", 0.833, 0.0027, 0.0129], ["N", 0.6667, 0.1697, 0.0134], ["N", 0.833, 0.4994, 0.0115], ["N", 0.9998, 0.835, 0.014], ["N", 0.9989, 0.3359, 0.014], ["Ga", 0.1672, 0.6666, 0.0559], ["Ga", 0.3341, 0.9995, 0.0561], ["Ga", 0.1652, 0.1656, 0.0561], ["Ga", 0.3336, 0.5003, 0.0558], ["Ga", 0.5003, 0.834, 0.0562], ["Ga", 0.5001, 0.3344, 0.0564], ["Ga", 0.6657, 0.6663, 0.056], ["Ga", 0.8339, 0.0006, 0.0555], ["Ga", 0.6666, 0.1671, 0.0558], ["Ga", 0.8334, 0.4997, 0.0552], ["Ga", 0.0001, 0.8342, 0.056], ["Ga", 0.9997, 0.3339, 0.0561], ["N", 0.0, 0.5, 0.0701], ["N", 0.1667, 0.8333, 0.0701], ["N", 0.0, 0.0, 0.0701], ["N", 0.1667, 0.3333, 0.0701], ["N", 0.3333, 0.6667, 0.0701], ["N", 0.3333, 0.1667, 0.0701], ["N", 0.5, 0.5, 0.0701], ["N", 0.6667, 0.8333, 0.0701], ["N", 0.5, 0.0, 0.0701], ["N", 0.6667, 0.3333, 0.0701], ["N", 0.8333, 0.6667, 0.0701], ["N", 0.8333, 0.1667, 0.0701], ["Ga", 0.0, 0.5, 0.1125], ["Ga", 0.1667, 0.8333, 0.1125], ["Ga", 0.0, 0.0, 0.1125], ["Ga", 0.1667, 0.3333, 0.1125], ["Ga", 0.3333, 0.6667, 0.1125], ["Ga", 0.3333, 0.1667, 0.1125], ["Ga", 0.5, 0.5, 0.1125], ["Ga", 0.6667, 0.8333, 0.1125], ["Ga", 0.5, 0.0, 0.1125], ["Ga", 0.6667, 0.3333, 0.1125], ["Ga", 0.8333, 0.6667, 0.1125], ["Ga", 0.8333, 0.1667, 0.1125], ["N", 0.1667, 0.6667, 0.1264], ["N", 0.3333, 1.0, 0.1264], ["N", 0.1667, 0.1667, 0.1264], ["N", 0.3333, 0.5, 0.1264], ["N", 0.5, 0.8333, 0.1264], ["N", 0.5, 0.3333, 0.1264], ["N", 0.6667, 0.6667, 0.1264], ["N", 0.8333, 1.0, 0.1264], ["N", 0.6667, 0.1667, 0.1264], ["N", 0.8333, 0.5, 0.1264], ["N", 0.0, 0.8333, 0.1264], ["N", 1.0, 0.3333, 0.1264], ["Ga", 0.1667, 0.6667, 0.1687], ["Ga", 0.3333, 1.0, 0.1687], ["Ga", 0.1667, 0.1667, 0.1687], ["Ga", 0.3333, 0.5, 0.1687], ["Ga", 0.5, 0.8333, 0.1687], ["Ga", 0.5, 0.3333, 0.1687], ["Ga", 0.6667, 0.6667, 0.1687], ["Ga", 0.8333, 1.0, 0.1687], ["Ga", 0.6667, 0.1667, 0.1687], ["Ga", 0.8333, 0.5, 0.1687], ["Ga", 0.0, 0.8333, 0.1687], ["Ga", 1.0, 0.3333, 0.1687], ["N", 0.0, 0.5, 0.1826], ["N", 0.1667, 0.8333, 0.1826], ["N", 0.0, 0.0, 0.1826], ["N", 0.1667, 0.3333, 0.1826], ["N", 0.3333, 0.6667, 0.1826], ["N", 0.3333, 0.1667, 0.1826], ["N", 0.5, 0.5, 0.1826], ["N", 0.6667, 0.8333, 0.1826], ["N", 0.5, 0.0, 0.1826], ["N", 0.6667, 0.3333, 0.1826], ["N", 0.8333, 0.6667, 0.1826], ["N", 0.8333, 0.1667, 0.1826], ["Ga", 0.0, 0.5, 0.225], ["Ga", 0.1667, 0.8333, 0.225], ["Ga", 0.0, 0.0, 0.225], ["Ga", 0.1667, 0.3333, 0.225], ["Ga", 0.3333, 0.6667, 0.225], ["Ga", 0.3333, 0.1667, 0.225], ["Ga", 0.5, 0.5, 0.225], ["Ga", 0.6667, 0.8333, 0.225], ["Ga", 0.5, 0.0, 0.225], ["Ga", 0.6667, 0.3333, 0.225], ["Ga", 0.8333, 0.6667, 0.225], ["Ga", 0.8333, 0.1667, 0.225], ["N", 0.1667, 0.6667, 0.2388], ["N", 0.3333, 1.0, 0.2388], ["N", 0.1667, 0.1667, 0.2388], ["N", 0.3333, 0.5, 0.2388], ["N", 0.5, 0.8333, 0.2388], ["N", 0.5, 0.3333, 0.2388], ["N", 0.6667, 0.6667, 0.2388], ["N", 0.8333, 1.0, 0.2388], ["N", 0.6667, 0.1667, 0.2388], ["N", 0.8333, 0.5, 0.2388], ["N", 0.0, 0.8333, 0.2388], ["N", 1.0, 0.3333, 0.2388], ["H", 0.3333, 1.0, 0.2609], ["H", 0.1667, 0.1667, 0.2609], ["H", 0.3333, 0.5, 0.2609], ["H", 0.5, 0.8333, 0.2609], ["H", 0.6667, 0.6667, 0.2609], ["H", 0.6667, 0.1667, 0.2609], ["H", 0.8333, 0.5, 0.2609], ["H", 0.0, 0.8333, 0.2609], ["H", 1.0, 0.3333, 0.2609], ["O", 0.8344, 0.509, 0.6916], ["Ti", 0.6411, 0.0026, 0.8431], ["Ti", 0.4311, 0.4119, 0.7925], ["O", 0.1018, 0.2605, 0.744], ["O", 0.8091, 0.6774, 0.9608], ["O", 0.0535, 0.3758, 0.6955], ["O", 0.6629, 0.3386, 0.6467], ["O", 0.7037, 0.9701, 0.8042], ["O", 0.5028, 0.0126, 0.6467], ["O", 0.2698, 0.4524, 0.8104], ["O", 0.2883, 0.3017, 0.7079], ["O", 0.5388, 0.0118, 0.959], ["O", 0.7746, 0.5181, 0.9103], ["O", 0.149, 0.409, 0.9101], ["N", 0.108, 0.8059, 0.8777], ["O", 0.3347, 0.5583, 0.6973], ["N", 0.8746, 0.5096, 0.8629], ["O", 0.5128, 0.3244, 0.8154], ["Ti", 0.5105, 0.8147, 0.9312], ["O", 0.5049, 0.4894, 0.6517], ["Ti", 0.4459, 0.2096, 0.9329], ["O", 0.38, 0.4722, 0.7573], ["O", 0.3396, 0.0409, 0.8041], ["O", 0.2853, 0.1458, 0.6481], ["Zn", 0.9874, 0.5242, 0.8305], ["O", 0.2484, 0.2273, 0.8019], ["Ti", 0.9128, 0.2009, 0.6838], ["Zn", 0.3407, 0.0019, 0.7323], ["Ti", 0.6024, 0.7621, 0.8043], ["O", 0.986, 0.0924, 0.6957], ["O", 0.9866, 0.9646, 0.6456], ["O", 0.1897, 0.0153, 0.7043], ["Zn", 0.8278, 0.8067, 0.6654], ["Ti", 0.6114, 0.9908, 0.7199], ["Ti", 0.6661, 0.4633, 0.6742], ["O", 0.7276, 0.1403, 0.6964], ["Zn", 0.8728, 0.7391, 0.8021], ["Ti", 0.2048, 0.0611, 0.7857], ["O", 0.8036, 0.3008, 0.7704], ["O", 0.6135, 0.8074, 0.847], ["O", 0.1162, 0.2091, 0.8593], ["Ti", 0.6512, 0.7082, 0.876], ["O", 0.1603, 0.8248, 0.961], ["N", 0.0174, 0.9787, 0.7523], ["O", 0.7884, 0.1121, 0.8611], ["Ti", 0.2579, 0.5961, 0.7918], ["O", 0.8268, 0.6392, 0.6468], ["O", 0.0317, 0.5265, 0.6466], ["Ti", 0.1091, 0.2775, 0.8226], ["O", 0.4877, 0.4914, 0.9585], ["O", 0.8802, 0.1849, 0.6465], ["O", 0.6596, 0.9788, 0.9144], ["O", 0.5377, 0.7026, 0.9069], ["Ti", 0.0114, 0.822, 0.7331], ["O", 0.5822, 0.4376, 0.7609], ["Ti", 0.9868, 0.6422, 0.6723], ["O", 0.0216, 0.3674, 0.8365], ["O", 0.4447, 0.7378, 0.7883], ["Ti", 0.8191, 0.8301, 0.9416], ["O", 0.321, 0.1534, 0.9629], ["Zn", 0.2766, 0.226, 0.8779], ["Zn", 0.4556, 0.3148, 0.7307], ["Ti", 0.0247, 0.3593, 0.9385], ["O", 0.6143, 0.3168, 0.9595], ["O", 0.0495, 0.9165, 0.8083], ["O", 0.8448, 0.2038, 0.9593], ["Zn", 0.7655, 0.4544, 0.7698], ["Zn", 0.3165, 0.4168, 0.9353], ["O", 0.1949, 0.3816, 0.6475], ["Ti", 0.2487, 0.4365, 0.731], ["O", 0.5368, 0.0505, 0.753], ["O", 0.5724, 0.5281, 0.8677], ["O", 0.6533, 0.7882, 0.6505], ["O", 0.879, 0.6555, 0.7489], ["Ti", 0.6656, 0.4777, 0.8385], ["O", 0.5773, 0.8197, 0.7055], ["Ti", 0.5279, 0.6741, 0.6812], ["Zn", 0.5746, 0.1627, 0.6738], ["Zn", 0.9876, 0.3233, 0.7654], ["O", 0.6147, 0.3085, 0.8596], ["O", 0.3076, 0.1439, 0.7513], ["O", 0.153, 0.6452, 0.8107], ["Zn", 0.1529, 0.9807, 0.9444], ["O", 0.5485, 0.3085, 0.6959], ["O", 0.1708, 0.8282, 0.7458], ["Ti", 0.3083, 0.9203, 0.8865], ["O", 0.4668, 0.9858, 0.859], ["Ti", 0.6841, 0.1274, 0.9341], ["O", 0.815, 0.7788, 0.902], ["O", 0.9657, 0.795, 0.6923], ["Ti", 0.1776, 0.516, 0.6696], ["N", 0.7434, 0.7808, 0.778], ["O", 0.8696, 0.2987, 0.9072], ["O", 0.554, 0.5675, 0.812], ["Ti", 0.9082, 0.6787, 0.8804], ["O", 0.1342, 0.652, 0.6938], ["N", 0.762, 0.0364, 0.7493], ["Zn", 0.1391, 0.6482, 0.7353], ["O", 0.0444, 0.5152, 0.9577], ["O", 0.3085, 0.0344, 0.9154], ["Ti", 0.8603, 0.9877, 0.7737], ["Ti", 0.1221, 0.1282, 0.7232], ["O", 0.3851, 0.3092, 0.9115], ["O", 0.974, 0.1663, 0.7951], ["Ti", 0.4648, 0.1416, 0.8334], ["Zn", 0.1239, 0.9176, 0.8445], ["O", 0.1482, 0.3247, 0.9613], ["Zn", 0.6843, 0.6383, 0.7448], ["O", 0.809, 0.7047, 0.8496], ["N", 0.9806, 0.9723, 0.9559], ["O", 0.4394, 0.9662, 0.7026], ["Zn", 0.9768, 0.2679, 0.8747], ["O", 0.3678, 0.6952, 0.9595], ["O", 0.3418, 0.68, 0.6501], ["O", 0.8074, 0.5384, 0.8084], ["O", 0.633, 0.6096, 0.7006], ["O", 0.6142, 0.1262, 0.8162], ["Ti", 0.6803, 0.1109, 0.7778], ["Ti", 0.14, 0.9772, 0.6656], ["Zn", 0.2075, 0.7021, 0.9425], ["Zn", 0.3288, 0.3253, 0.6667], ["N", 0.1546, 0.5135, 0.7563], ["O", 0.5952, 0.2013, 0.9114], ["O", 0.6656, 0.8319, 0.9596], ["O", 0.3056, 0.0875, 0.8586], ["Zn", 0.6594, 0.5045, 0.9435], ["Ti", 0.7566, 0.3706, 0.8894], ["O", 0.3496, 0.8101, 0.9104], ["Zn", 0.3431, 0.8581, 0.6665], ["N", 0.163, 0.8361, 0.6498]]}, "definitions": "The barrier for holes is the channel's valence edge less the insulator's, and that for electrons is the insulator's conduction edge less the channel's. By our own rule, the glass's valence edge passes over one filled level for every 20 anions, which in oxides usually puts it 0.2 to 0.7 eV under the highest, and with nitrogen can put it further. Its conduction edge passes over up to as many empty levels that are spread over fewer than ten atoms.", "run_times": ["r²SCAN and HSE06 on the channel's crystal (4 atoms): 11 s on 16 vCPUs (Intel Xeon).", "melt, quench and vibrations of the glass with PET-MAD, 6 runs (114 atoms): 2,360 to 2,569 s each on 4 vCPUs (AMD EPYC).", "r²SCAN relaxation of the glass in the DFT code, 6 runs (114 atoms): 377 to 679 s each on 16 vCPUs (Intel Xeon).", "levels of the glass in the DFT code, once with HSE06 and twice with dielectric-dependent PBE0, 6 runs (114 atoms): 500 to 1,072 s each on 16 vCPUs (Intel Xeon).", "melt and quench of the insulator on the channel with PET-MAD, 10 runs (298 atoms): 1,181 to 2,015 s each on 16 vCPUs (AMD EPYC).", "r²SCAN relaxation of the stack in the DFT code, 10 runs (388 atoms): 506 to 1,009 s each on 16 vCPUs (Intel Xeon)."]}